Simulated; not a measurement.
{"formula": "CrMnCo2", "space_group": "I4/mmm", "property": "altermagnetism and spin splitting", "method": {"name": "r²SCAN", "program": "dft", "known_error": "Its classing of a given order agreed with a second analysis for all 137 antiferromagnets in our tests, so it is as sure as the calculated order and structure."}, "notes": ["The remaining notes are on the crystal's structure and ground state.", "r²SCAN puts the magnetic metals Cr, Fe and Co too low in energy beside many of their compounds, so one that has been made can seem unstable, most of all where that element is among its competing phases.", "r²SCAN can give a metal moments that are too large, or that the real one lacks, and can choose the wrong order."], "caution": "The crystal's structure or ground state is in some doubt; see the notes after the results.", "structure": {"cell": {"a": 3.524, "c": 7.743}, "sites": [["Cr", "2a", 0, 0, 0], ["Mn", "2b", 0, 0, 0.5], ["Co", "4d", 0, 0.5, 0.25]], "relaxed_in": "r²SCAN", "starting_structure": "a calculated one from the Alexandria database"}, "values": {"is_altermagnet": false, "largest_spin_moment_within_a_sphere_μB": 3.32}, "ground_state": {"method": "r²SCAN", "program": "dft", "energy_above_hull_meV_per_atom": 152, "magnetic_order": "antiferromagnetic"}, "notes_on_the_results": {"notes": ["In the calculated order, spins are opposed in all of the Cr–Mn pairs at 2.49 Å and in half of the Co–Cr pairs at 2.62 Å. The real crystal's pattern can be another.", "It isn't an altermagnet, since a translation takes one spin's atoms to the other's, which makes the two spins' bands the same at every k-point. None of the orders that were searched is one.", "The remaining notes are on the crystal's structure and ground state.", "Another structure of this formula, one from Alexandria in space group P4/mmm, lies 11 meV per atom below the crystal.", "In its magnetic order, a distortion shifts atoms by up to 0.08 Å, which is averaged out in the structure that is given."]}}